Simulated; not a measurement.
{"material": "C2/c Ta₂O₅(100) on Fm-3m Pt(111)", "what": "A dielectric film's permittivity, and the inverse capacitance of its ideal interface, calculated in r²SCAN+rVV10", "check_against_measurements": "The interface capacitance from this method failed its check against measurements, so it is only an ideal, abrupt interface's and shouldn't be taken for a real device's. On six measured capacitors it did worse than guessing, being about 60 m²/F too low for two of amorphous Al₂O₃, for which sapphire stood in, and from 7 too low to 9 too high for the others. The permittivities were far better than guessing, but also missed the bars that were set beforehand: the static one through a few crystals with soft modes, and the electronic one narrowly.", "cell": {"method": "Both lattices are from r²SCAN+rVV10 in VASP, and the electrode is strained to fit the film. This is the pair's smallest fit, whose faces needn't be those that would grow. The learned potential PET-MAD, with D3's dispersion, relaxed 32 placings and chose the endings and how the two lie. r²SCAN+rVV10 in our DFT code then relaxed the stack to 0.01 eV/Å, within any symmetry that it nearly had, and with the electrode's last 3 Å held where that potential left it. The DFT runs have no spin. It wasn't searched for unstable modes, and nothing tests whether the two would react.", "film": {"bulk_lattice_lengths_A": [12.798, 4.838, 5.511], "atoms": 56, "thickness_between_outer_atoms_A": 23.7, "plane_at_the_interface_before_relaxing": "2 O"}, "electrode": {"bulk_lattice_lengths_A": [3.935, 3.935, 3.935], "atoms": 20, "thickness_between_outer_atoms_A": 9.2, "plane_at_the_interface_before_relaxing": "4 Pt", "strain_in_the_plane": "+0.4% and −1.0%"}, "shortest_distance_across": "2.10 Å, from the electrode's Pt to the film's O"}, "warnings": ["This is the B form of Ta₂O₅, which is made under pressure, and not the form of usual films."], "definitions": "The permittivity is along the film's normal. For a film of thickness t, 1/C per area is t/(ε ε₀) plus this one interface's inverse capacitance, and a capacitor's other interface adds its own. t counts from where the film would begin if all its atoms had the density of its middle, and each Å by which that plane is moved into the film adds 11.29/ε m²/F. A negative value only means that the film acts thinner than t. The added oxide thickness is the same quantity in Å of SiO₂. The electrode's imperfect screening is included. A small part of that, the Fermi level's rise within its bands, was worked out from its levels outside the program. Here t counts from 1.37 Å above the electrode's highest atom. Our DFT code's own output counts t from the input's dielectric_boundary, midway between the two sides, and lacks that small part, so it prints another value.", "with_relaxed_ions": {"method": "r²SCAN+rVV10, on 6×5 k-points with 0.15 eV of Gaussian smearing. A charged sheet over the film draws in 3×10¹² electrons per cm², and the values come from a straight line through the potential's change in the film. The ions relax in its field, at 0 K, with the film free along its normal and in shear but clamped in its plane. Constant forces cancel those that the first relaxation left.", "program": "Our DFT code (PAW, 500 eV)", "known_error": "The permittivity was a median of 4% from measurements at room temperature, on 39 crystals, but four of the five measured above 30 came out 18 to 110% too high. The inverse capacitance failed its check, and in trials on about 40 stacks a thicker film, a tighter relaxation or an electrode's finer k-mesh moved it by up to 0.8 m²/F, but for one that then fell into another structure.", "warnings": ["Some of these results are doubtful; see the notes after them."], "errors_from_the_lines_bend_and_any_leak_alone": {"permittivity": 3.0, "inverse_capacitance_m2_per_F": 0.6}, "static_permittivity": 28.2, "inverse_interface_capacitance_m2_per_F": -1.5, "added_oxide_thickness_A": -0.5, "notes_on_the_results": {"warnings": ["The gate stack's results may be inaccurate because the permittivity varies by 11.3% near the middle of the film. Use a thicker film of one material."]}}, "with_frozen_ions": {"method": "r²SCAN+rVV10, on 6×5 k-points with 0.15 eV of Gaussian smearing. A charged sheet over the film draws in 3×10¹² electrons per cm², and the values come from a straight line through the potential's change in the film. The ions are frozen.", "program": "Our DFT code (PAW, 500 eV)", "known_error": "The permittivity was 5% too high on average, against 36 measured crystals. This inverse capacitance wasn't compared with measurements. A k-mesh twice as fine moved it by up to 0.3 m²/F on ten electrodes. VASP repeated it within 0.5 on five of the six stacks that had a value in both codes.", "errors_from_the_lines_bend_and_any_leak_alone": {"permittivity": 0.04, "inverse_capacitance_m2_per_F": 0.2}, "electronic_permittivity": 5.12, "inverse_interface_capacitance_m2_per_F": -0.9, "added_oxide_thickness_A": -0.3}, "bulk_crystal": {"method": "The dielectric response of the film's bulk crystal in r²SCAN+rVV10, along the film's normal, at 0 K and in a fixed cell", "program": "our DFT code", "known_error": "Against measurements, the electronic value was 5% too high on average (41 crystals). The static one was a median of 5% off (43), but up to 60% too high where a mode is soft, and over three times too high in rutile.", "pressure_at_this_lattice_GPa": 0.1, "static_permittivity": 28.0, "electronic_permittivity": 5.12}, "structure": {"about": "As relaxed above. The first 56 atoms are the film's.", "cell_in_the_plane_A": [[4.838, 0.0], [0.0, 5.511]], "symbols": "O O Ta Ta O O O O O O Ta Ta O O O O Ta Ta O O O O O O Ta Ta O O O O Ta Ta O O O O O O Ta Ta O O O O Ta Ta O O O O O O Ta Ta O O Pt Pt Pt Pt Pt Pt Pt Pt Pt Pt Pt Pt Pt Pt Pt Pt Pt Pt Pt Pt", "positions_A": "2.52 3.46 40.88; 2.22 0.70 40.88; 3.44 1.95 40.08; 1.29 4.70 40.08; 4.65 0.44 40.04; 0.09 3.19 40.04; 1.89 4.80 38.29; 2.85 2.04 38.29; 0.23 1.16 36.94; 4.51 3.91 36.94; 1.18 5.14 36.55; 3.56 2.38 36.55; 2.02 3.35 35.74; 2.72 0.59 35.74; 0.30 5.04 34.63; 4.44 2.28 34.63; 1.14 3.24 33.82; 3.60 0.48 33.82; 2.09 1.71 33.44; 2.65 4.47 33.43; 4.31 0.85 32.09; 0.42 3.60 32.09; 2.64 2.74 30.74; 2.09 -0.01 30.74; 3.60 1.22 30.36; 1.13 3.97 30.36; 4.43 4.93 29.54; 0.30 2.17 29.54; 2.71 1.11 28.43; 2.01 3.86 28.43; 3.55 4.82 27.62; 1.18 2.06 27.62; 4.50 3.29 27.24; 0.22 0.53 27.24; 1.89 2.43 25.89; 2.83 5.18 25.89; 0.23 4.32 24.55; 4.51 1.56 24.53; 1.18 2.81 24.15; 3.56 0.03 24.16; 2.01 0.99 23.35; 2.71 3.75 23.34; 0.29 2.70 22.23; 4.43 -0.08 22.23; 1.16 0.88 21.47; 3.61 3.65 21.37; 2.09 4.87 21.03; 2.64 2.12 21.03; 4.27 3.98 19.63; 0.36 1.24 19.75; 2.59 0.30 18.22; 2.10 3.02 18.26; 3.52 4.19 17.84; 1.07 1.43 18.03; 4.59 2.62 17.18; 0.16 5.39 17.19; 1.61 5.38 6.00; 0.00 2.63 8.30; 0.81 1.26 10.54; 1.64 5.40 12.81; 0.10 5.42 15.09; 1.61 2.63 6.00; 0.00 5.38 8.30; 0.82 4.01 10.56; 1.62 2.66 12.85; 0.05 2.67 15.10; 4.03 1.25 6.00; 2.42 4.00 8.30; 3.22 2.63 10.57; 4.06 1.26 12.81; 2.43 1.31 15.12; 4.03 4.01 6.00; 2.42 1.25 8.30; 3.23 5.39 10.56; 4.04 4.03 12.81; 2.54 4.07 15.22"}, "run_times": ["structure search with the learned potential PET-MAD and D3 (76 atoms): 122 s on 16 vCPUs (Intel Xeon).", "r²SCAN+rVV10 relaxation of the stack in our DFT code (76 atoms): 692 s on 16 vCPUs (AMD EPYC).", "r²SCAN+rVV10 gating of the stack with frozen ions in our DFT code (76 atoms): 628 s on 16 vCPUs (AMD EPYC).", "r²SCAN+rVV10 gating of the stack with relaxed ions in our DFT code (76 atoms): 1,400 s on 32 vCPUs (AMD EPYC).", "r²SCAN+rVV10 dielectric response of the bulk crystal in our DFT code (14 atoms): 169 s on 16 vCPUs (AMD EPYC)."]}